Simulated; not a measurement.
{"formula": "TiP2O6F2", "space_group": "P-3", "property": "lattice thermal conductivity", "of": {"temperature_K": 300}, "method": {"name": "the phonons' Boltzmann equation with three-phonon, four-phonon and isotope scattering, and wave-like tunnelling between branches, on forces from r²SCAN+rVV10", "program": "The DFT code, phono3py 4.13 and FourPhonon 1.3, with our own scripts for the force constants", "known_error": "In our test of r²SCAN+rVV10 near 300 K on 14 crystals of layers or chains, and none of molecules, it was typically a factor of 1.4 from the measured value, and mostly too high."}, "notes": ["The crystal is taken as perfectly ordered, and any mixing of its elements on one kind of site, as in a solid solution, would usually lower the conductivity, and greatly if their masses differ widely.", "The conductivity is a mean over directions, for the perfect lattice as it is at 0 K, whether or not that survives to this temperature.", "The force constants were fitted to the forces in 128 randomly displaced supercells, with Born charges found by perturbation theory with r²SCAN.", "Across weak bonds the value is the least sure: in three layered crystals, other random supercells moved it by 11 to 24%, and the ratio of the best direction to the worst by up to 37%.", "The strongest bonds set the cubic forces' share, which says little of a loosely held atom.", "The carriers' medians are weighted by the heat that each mode carries, and that of the free path needn't be the product of the other two. These medians follow whichever modes still carry the heat, so more scattering can raise them.", "The carriers' speed along a direction is only its part that way, and the figures that name no direction are of the mean.", "Branches are counted from the lowest at each wavevector.", "The phonons' mesh has 1,089 wavevectors, and a listed mode's share of the heat is that of all its equivalent wavevectors together. The modes nearest Γ also stand for the longer waves that the mesh misses, so their shares, and those of the lowest frequencies, depend on the mesh. The four-phonon rates are sampled at random, so the lifetime and share of a mode that is scattered mostly that way can be far off.", "Tunnelling between branches is in the conductivity, and is left out of the shares of the heat and of the medians.", "Wavevectors q are in the reciprocal axes of the conventional cell.", "The remaining notes are on the crystal's structure and ground state.", "In a wide-gap oxide of Ti, V, Nb, Ta, Mo or W, the gap in r²SCAN+rVV10 is typically 0 to 15% below the measured edge of absorption, by our tests."], "caution": "The crystal's structure or ground state is in some doubt; see the notes after the results.", "structure": {"cell": {"a": 5.057, "c": 6.332}, "sites": [["Ti", "1a", 0, 0, 0], ["P", "2d", "1/3", "2/3", 0.2405], ["O", "6g", 0.0914, 0.3479, 0.1763], ["F", "2d", "1/3", "2/3", 0.4841]], "relaxed_in": "r²SCAN+rVV10", "starting_structure": "a calculated one from the Open Quantum Materials Database"}, "values": {"conductivity_W_per_m_K": 3.7, "conductivity_by_axis_W_per_m_K": {"a": 4.9, "b": 4.9, "c": 1.2}, "isotopically_pure_conductivity_W_per_m_K": 3.7, "conductivity_in_100_nm_grains_W_per_m_K": 2.8, "conductivity_by_axis_within_one_100_nm_grain_W_per_m_K": {"a": 3.9, "b": 3.9, "c": 0.81}, "frequency_below_which_heat_is_carried_in_100_nm_grains_cm-1": {"50%": 83, "90%": 389}, "percent_of_heat_by_the_lowest_three_branches_in_100_nm_grains": 63, "lattice_thermal_diffusivity_mm2_per_s": 1.8, "isochoric_heat_capacity_MJ_per_m3_K": 2.11, "heat_carriers": {"median_free_path_nm": 18, "median_speed_km_per_s": 3.4, "median_lifetime_ps": 4.8, "percent_of_heat_capacity_that_carries_half_the_heat": 1.2}, "heat_carriers_along_the_best_direction": {"median_speed_km_per_s": 2.7, "median_lifetime_ps": 4.0, "percent_of_heat_capacity_that_carries_half_the_heat": 0.89}, "heat_carriers_along_the_worst_direction": {"median_speed_km_per_s": 2.1, "median_lifetime_ps": 16, "percent_of_heat_capacity_that_carries_half_the_heat": 0.13}, "frequency_below_which_heat_is_carried_cm-1": {"50%": 63, "90%": 348}, "percent_of_heat_by_frequency_cm-1": {"0 to 50": 39, "50 to 100": 28, "100 to 150": 11, "150 to 200": 6, "200 to 250": 2, "250 to 300": 2, "300 to 350": 3, "350 to 400": 3, "400 to 450": 3, "over 450": 4}, "percent_of_heat_by_branch": {"1": 14, "2": 35, "3": 23, "4": 4, "5": 2, "6": 1, "7 to 33": 20}, "modes_that_carry_the_most_heat": [{"branch": 2, "at": "q = (1/11, 0, 0)", "equivalent_wavevectors": 6, "frequency_cm-1": 31, "speed_km_per_s": 4.4, "lifetime_ps": 40, "percent_of_heat": 7.1}, {"branch": 3, "at": "q = (1/11, 0, 0)", "equivalent_wavevectors": 6, "frequency_cm-1": 41, "speed_km_per_s": 5.9, "lifetime_ps": 15, "percent_of_heat": 4.8}, {"branch": 2, "at": "q = (0, 1/11, 1/9)", "equivalent_wavevectors": 6, "frequency_cm-1": 31, "speed_km_per_s": 3.8, "lifetime_ps": 27, "percent_of_heat": 3.0}, {"branch": 3, "at": "q = (1/11, 0, 1/9)", "equivalent_wavevectors": 6, "frequency_cm-1": 44, "speed_km_per_s": 5.3, "lifetime_ps": 14, "percent_of_heat": 2.8}, {"branch": 3, "at": "q = (0, 0, 1/9)", "equivalent_wavevectors": 2, "frequency_cm-1": 18, "speed_km_per_s": 3.0, "lifetime_ps": 110, "percent_of_heat": 2.6}, {"branch": 2, "at": "q = (1/11, 0, 1/9)", "equivalent_wavevectors": 6, "frequency_cm-1": 36, "speed_km_per_s": 4.4, "lifetime_ps": 15, "percent_of_heat": 2.2}, {"branch": 1, "at": "q = (1/11, 0, 0)", "equivalent_wavevectors": 6, "frequency_cm-1": 17, "speed_km_per_s": 2.7, "lifetime_ps": 30, "percent_of_heat": 2.0}, {"branch": 3, "at": "q = (0, 1/11, 1/9)", "equivalent_wavevectors": 6, "frequency_cm-1": 47, "speed_km_per_s": 5.5, "lifetime_ps": 6.9, "percent_of_heat": 1.6}], "heat_capacity_weighted_anharmonic_linewidth_percent_of_frequency": 3.0, "cubic_forces_at_classical_thermal_displacements_percent_of_harmonic": 13, "four_phonon_percent_of_heat_carrying_phonons_scattering": 22, "tunnelling_percent_of_conductivity": 9}, "ground_state": {"method": "r²SCAN+rVV10", "program": "dft", "energy_above_hull_meV_per_atom": 0, "magnetic_order": "none"}, "notes_on_the_results": {"notes": ["The conductivity would be 34% higher without four-phonon scattering, and 1% lower in the relaxation-time approximation.", "Our own correction for the longest sound waves, which phono3py's mesh samples poorly, gives 11% of the conductivity.", "The grains' walls are taken to scatter every phonon. The conductivity in grains includes 0.32 W/(m K) of tunnelling, which was calculated again with the walls' scattering added to the modes' widths. The values by axis within one grain include tunnelling.", "Tunnelling isn't calculated again for the mean values without four-phonon scattering and with one isotope of each element, but is held at 0.32 W/(m K).", "By the fitted force constants, the lowest optical mode at Γ is 91 cm⁻¹, with 71% of its kinetic energy on O and 19% on F; and the lowest mode of the waves that double the cell, at A, is 47 cm⁻¹, moving the atoms mostly perpendicular to c, with 43% of its kinetic energy on O, 26% on P and 22% on Ti. A mode can be low because its atoms are heavy, so these shares needn't show which atom is held most loosely.", "A separate calculation of its harmonic spectrum, by frozen waves, found no imaginary mode at its own wavevectors.", "The remaining notes are on the crystal's structure and ground state.", "The crystal's relaxation moved far from the starting structure."]}, "run_times": {"this_property": ["Drawing of randomly displaced supercells: 1 s on 4 vCPUs (AMD EPYC).", "r²SCAN+rVV10 single point, 78 runs: from 5 s (55 atoms, 2×2×2 k-mesh) to 21 s (55 atoms, 12 k-points) on 16 vCPUs, summing to 11 min.", "r²SCAN+rVV10 single point, 54 runs: from 8 s (33 atoms, 6 k-points) to 28 s (44 atoms, 6 k-points) on 4 vCPUs, summing to 14 min.", "r²SCAN DFPT permittivity and Born charges with their ground state (11 atoms, 81 k-points, further k-points of its own for the field's response): 8 s on 16 vCPUs (Intel Xeon).", "phono3py and FourPhonon, phonon Boltzmann transport with three-phonon scattering and randomly sampled four-phonon processes, after a fit of force constants to given forces (11 atoms, 1,089 three-phonon q-points): 6.5 min on 16 vCPUs (AMD EPYC).", "Together these used 5.6 vCPU-hours."]}}